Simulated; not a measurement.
{"formula": "SrCa7Mn6Ti2O24", "space_group": "Amm2", "property": "Bader charges", "method": {"name": "r²SCAN+U (U = 1.7 eV on Mn and 1.4 eV on Ti), with Bader's analysis of the density", "program": "our DFT code", "known_error": "In our tests on over 100 crystals, our DFT code's and VASP's mean charges of an element differed by 0.01 e in the median, and by about 0.3 e at most, in perchlorates, where our DFT code's match a calculation with all the electrons."}, "notes": ["Sites are numbered by element in the order of the structure's list, and are given only where an element's atoms differ by 0.05 e or more.", "A Bader charge is not an oxidation state: in a salt it's usually smaller, and in an alloy it also counts how the atoms share the space.", "Our own script averages the atoms' charges, and gives any maximum of the density on a bond between two like atoms of a non-metal or metalloid to those atoms.", "The remaining notes are on the crystal's structure and ground state.", "In our tests on oxides, the gap in r²SCAN with a U missed measured ones by 0.5 eV on average, and was about as often too wide as too narrow.", "r²SCAN+U can choose the wrong magnetic order, or give one to a crystal that really has none."], "caution": "The crystal's structure or ground state is in some doubt; see the notes after the results.", "values": {"mean_charges_e": {"Sr": 1.6, "Ca": 1.61, "Mn": 2.02, "Ti": 2.37, "O": -1.24}, "charges_of_unlike_sites_e": {"O1": -1.31, "O2": -1.22, "O3": -1.3, "O4": -1.21, "O5": -1.21, "O6": -1.2, "O7": -1.23, "O8": -1.27, "O9": -1.26, "O10": -1.21}, "mean_basin_volumes_Å3": {"Sr": 14.3, "Ca": 11.2, "Mn": 6.5, "Ti": 6.5, "O": 11.7}}, "structure": {"cell": {"a": 7.475, "b": 10.617, "c": 10.713}, "sites": [["Sr", "2a", 0, 0, -0.003], ["Ca", "2a", 0, 0, 0.5073], ["Ca", "2b", 0.5, 0, -0.0067], ["Ca", "2b", 0.5, 0, 0.4998], ["Ca", "4d", 0, 0.2448, 0.7447], ["Ca", "4e", 0.5, 0.2475, 0.7545], ["Mn", "4c", 0.2515, 0, 0.7483], ["Mn", "8f", 0.2514, 0.249, 0.5003], ["Ti", "4c", 0.2509, 0, 0.251], ["O", "2a", 0, 0, 0.289], ["O", "2a", 0, 0, 0.7734], ["O", "2b", 0.5, 0, 0.2108], ["O", "2b", 0.5, 0, 0.7155], ["O", "4d", 0, 0.2424, 0.4617], ["O", "4e", 0.5, 0.2426, 1.0386], ["O", "8f", 0.2859, 0.1244, 0.8744], ["O", "8f", 0.2112, 0.1305, 0.1265], ["O", "8f", 0.296, 0.1269, 0.3787], ["O", "8f", 0.2149, 0.124, 0.624]], "relaxed_in": "r²SCAN+U (U = 1.7 eV on Mn and 1.4 eV on Ti)", "starting_structure": "a calculated one from the Alexandria database"}, "ground_state": {"method": "r²SCAN+U", "program": "our DFT code", "energy_above_hull_meV_per_atom": 23, "magnetic_order": "antiferromagnetic"}, "notes_on_the_results": {"notes": ["The remaining notes are on the crystal's structure and ground state.", "The crystal's relaxation moved far from the starting structure."]}, "run_times": {"this_property": ["Our DFT code, r²SCAN+U single point with Bader charges (40 atoms, 96 k-points, spin-polarised): 1.8 min on 16 vCPUs (AMD EPYC)."]}}